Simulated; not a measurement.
{"material": "amorphous Si₆₂N₃₈ at 2.332 g/cm³", "family": "covalent amorphous films", "design": {"base": "Si", "second": "N", "second_percent": 38, "third": null, "third_percent": 0, "fourth": null, "fourth_percent": 0, "packing": 86}, "nominal_atomic_percent": {"N": 38.0, "Si": 62.0}, "method": "One cell of this glass, which learned potentials quenched from the melt and DFT then relaxed. One cell's values scatter about the glass's. Springs hindered gas molecules from forming while it was hot, and where there is Si they also hinder any O from bonding to C or H. The density is an input. So fast a quench leaves far more dangling bonds than a real film has, and the composition may really crystallise or unmix. VASP then calculated the cells in r²SCAN+rVV10 at one k-point, without spin. A cell counts as relaxed if no force is over 0.15 eV/Å. A learned potential proposes how the ions follow a strain or a field, and directions in which it slides are pinned. That can leave one cell's modulus a fifth too high. The moduli are Voigt's averages, an upper bound. Neighbours are counted within 0.4 Å of the sum of their covalent radii but not across four-membered rings, and their means are over the atoms other than hydrogen. The mean bond length averages each kind of bond's median, and leaves out bonds to hydrogen. The formation energy is from the elements' crystals and molecules, whose runs had their own cutoff and k-meshes, with no correction. The electrons' responses are plain r²SCAN's. The spectrum is of independent electrons on a finer mesh, with the empty bands raised by HSE06's shift. The index is at 633 nm, from ε∞ in a finite field, with that spectrum's dispersion. A defect's absorption can pull a cell's index below √ε∞.", "check_against_measurements": {"summary": "Against measurements on deposited films, at their measured densities, this method's mean error, and its root-mean-square error in a change, were: Young's modulus 15% high and 31% (9 cases, and 4 with no value); index 31% high and 76% (10 cases, and 7 with no value); dielectric constant κ 4% low and 23% (13 cases, and 1 with no value). Over amorphous materials of all sorts, they were 1% high and 2% for 50 bond lengths, and 1% high and 13% for 53 coordination numbers. The index did no better than predicting no change. No formation energy or thermal conductivity was compared.", "properties": {"Young's modulus": {"bar": "missed, with an error in a change of 31%, against a bar of 22% and 143% for predicting no change", "least_change_taken_as_resolved": "37%"}, "dielectric constant κ": {"bar": "missed, with an error in a change of 23%, against a bar of 15% and 40% for predicting no change", "least_change_taken_as_resolved": "27%"}, "mean bond length": {"bar": "missed, with an error in a change of 2.7% among films, against a bar of 2% and 22% for predicting no change", "least_change_taken_as_resolved": "4%"}, "mean coordination number": {"bar": "missed, with an error in a change of 13% (15% among films), against a bar of 10% and 69% for predicting no change", "least_change_taken_as_resolved": "17%"}}, "failed": {"refractive index": "an error in a change of 76%, against a bar of 3.5% and 18% for predicting no change"}}, "atoms_in_the_cell": {"N": 38, "Si": 62}, "density_g_per_cm3": 2.332, "youngs_modulus_gpa": 160.693, "mean_coordination": 3.58, "mean_bond_length_angstrom": 2.009, "formation_energy_ev_per_atom": -0.566, "pressure_gpa": -8.356, "bulk_modulus_gpa": 83.661, "shear_modulus_gpa": 68.097, "failures": [], "structure_from_the_learned_potential": {"cubic_cell_side_angstrom": 11.742, "positions_angstrom": {"N": [[2.642, 3.645, 4.08], [7.381, 3.093, 5.369], [7.217, 6.799, 3.719], [8.297, 3.001, 0.361], [4.975, 7.67, 5.275], [5.539, 7.848, 8.079], [0.105, 3.542, 2.623], [9.723, 1.086, 5.595], [4.908, 11.208, 3.169], [10.169, 6.798, 5.999], [8.359, 3.825, 8.226], [5.118, 2.271, 3.889], [7.075, 4.03, 2.726], [9.563, 5.301, 3.427], [0.328, 5.273, 4.672], [9.691, 8.283, 3.732], [8.222, 5.867, 0.873], [7.102, 5.799, 6.559], [10.251, 11.047, 3.538], [10.104, 9.749, 6.099], [7.517, 10.866, 7.163], [10.019, 4.655, 10.534], [8.509, 8.082, 7.758], [7.023, 0.371, 4.619], [9.834, 4.012, 5.96], [10.659, 2.141, 7.967], [0.494, 8.255, 4.769], [8.717, 1.773, 3.049], [7.496, 9.266, 5.236], [2.76, 6.57, 4.118], [6.453, 1.32, 1.74], [2.913, 0.729, 4.57], [4.944, 10.412, 5.893], [7.652, 6.2, 9.607], [5.169, 4.998, 4.51], [0.57, 11.221, 5.392], [0.473, 2.405, 5.35], [2.884, 9.524, 4.352]], "Si": [[0.9, 3.685, 4.191], [3.589, 5.087, 3.655], [7.948, 9.915, 1.779], [9.987, 6.997, 7.751], [9.371, 0.267, 2.393], [2.324, 11.095, 10.947], [7.436, 6.84, 11.3], [0.311, 8.129, 8.844], [8.477, 9.465, 6.704], [3.862, 1.134, 11.153], [0.018, 3.921, 10.743], [2.254, 9.097, 7.448], [7.563, 11.47, 10.604], [7.631, 2.591, 1.891], [6.631, 10.749, 5.653], [10.177, 9.531, 2.637], [3.422, 2.138, 3.588], [3.753, 7.996, 4.002], [7.252, 0.397, 8.366], [0.259, 1.919, 9.125], [0.519, 2.709, 1.117], [4.492, 7.912, 9.639], [1.046, 6.736, 3.949], [5.925, 0.838, 3.33], [2.263, 1.233, 7.893], [8.267, 1.606, 4.751], [10.566, 8.271, 5.202], [1.644, 5.61, 11.64], [2.155, 7.438, 10.213], [7.121, 6.999, 8.034], [9.24, 4.5, 0.356], [8.962, 1.707, 11.045], [8.984, 2.226, 8.667], [4.619, 8.649, 6.698], [1.427, 9.622, 5.343], [3.613, 4.898, 1.128], [9.047, 5.192, 9.149], [0.329, 6.604, 1.63], [2.986, 2.534, 1.153], [4.252, 8.313, 1.605], [10.67, 2.467, 6.231], [10.769, 0.947, 0.609], [1.525, 0.949, 5.638], [4.566, 0.968, 8.787], [5.104, 6.751, 11.7], [10.827, 9.424, 10.59], [7.95, 8.42, 3.782], [2.298, 9.027, 0.336], [0.066, 11.645, 10.589], [3.888, 10.929, 4.546], [10.562, 11.262, 5.222], [10.359, 5.353, 5.019], [5.851, 0.355, 0.367], [11.741, 8.805, 0.96], [6.15, 3.612, 4.173], [10.684, 4.792, 2.158], [5.466, 10.291, 1.754], [8.39, 9.255, 11.243], [7.981, 5.561, 2.685], [6.123, 6.358, 5.08], [3.051, 10.86, 8.769], [8.088, 4.219, 6.528]]}}, "structure_relaxed_by_dft": {"cubic_cell_side_angstrom": 11.742, "positions_angstrom": {"N": [[2.639, 3.64, 4.078], [7.382, 3.097, 5.366], [7.214, 6.796, 3.704], [8.274, 3.002, 0.344], [4.975, 7.671, 5.256], [5.57, 7.888, 8.055], [0.107, 3.555, 2.61], [9.726, 1.081, 5.584], [4.904, 11.203, 3.171], [10.178, 6.784, 6.009], [8.378, 3.833, 8.229], [5.114, 2.263, 3.875], [7.074, 4.016, 2.73], [9.552, 5.286, 3.428], [0.322, 5.271, 4.669], [9.702, 8.26, 3.747], [8.205, 5.853, 0.868], [7.111, 5.805, 6.547], [10.231, 11.03, 3.547], [10.111, 9.743, 6.09], [7.53, 10.861, 7.153], [10.031, 4.656, 10.55], [8.532, 8.07, 7.745], [7.015, 0.38, 4.629], [9.829, 4.003, 5.956], [10.648, 2.131, 7.956], [0.5, 8.251, 4.763], [8.706, 1.759, 3.043], [7.505, 9.273, 5.219], [2.754, 6.564, 4.115], [6.455, 1.305, 1.736], [2.916, 0.728, 4.576], [4.954, 10.39, 5.88], [7.647, 6.199, 9.604], [5.166, 4.996, 4.496], [0.577, 11.213, 5.394], [0.467, 2.4, 5.339], [2.884, 9.521, 4.334]], "Si": [[0.893, 3.683, 4.18], [3.585, 5.079, 3.636], [7.952, 9.929, 1.776], [10.014, 7.0, 7.762], [9.376, 0.262, 2.392], [2.309, 11.075, 10.955], [7.393, 6.83, 11.304], [0.34, 8.115, 8.885], [8.489, 9.459, 6.698], [3.867, 1.098, 11.171], [0.039, 3.949, 10.763], [2.292, 9.117, 7.466], [7.567, 11.462, 10.624], [7.623, 2.588, 1.884], [6.637, 10.748, 5.644], [10.171, 9.511, 2.652], [3.414, 2.129, 3.575], [3.753, 7.992, 3.989], [7.263, 0.382, 8.366], [0.241, 1.945, 9.116], [0.511, 2.708, 1.105], [4.588, 8.19, 9.686], [1.038, 6.731, 3.942], [5.926, 0.831, 3.33], [2.249, 1.276, 7.902], [8.27, 1.606, 4.755], [10.578, 8.26, 5.218], [1.647, 5.627, 11.664], [2.241, 7.427, 10.267], [7.122, 7.007, 8.022], [9.228, 4.493, 0.362], [8.947, 1.699, 11.045], [8.982, 2.22, 8.658], [4.648, 8.652, 6.685], [1.442, 9.611, 5.357], [3.62, 4.886, 1.135], [9.052, 5.196, 9.161], [0.308, 6.606, 1.635], [2.969, 2.511, 1.151], [4.243, 8.295, 1.605], [10.666, 2.462, 6.22], [10.749, 0.958, 0.607], [1.522, 0.95, 5.653], [4.524, 0.962, 8.77], [5.041, 6.752, 11.675], [10.827, 9.439, 10.569], [7.961, 8.407, 3.777], [2.283, 9.042, 0.373], [0.058, 11.659, 10.582], [3.883, 10.928, 4.554], [10.57, 11.257, 5.22], [10.349, 5.346, 5.015], [5.858, 0.334, 0.373], [11.723, 8.807, 0.95], [6.144, 3.606, 4.176], [10.684, 4.808, 2.17], [5.448, 10.264, 1.775], [8.401, 9.223, 11.252], [7.969, 5.548, 2.679], [6.12, 6.355, 5.074], [3.008, 10.903, 8.768], [8.085, 4.223, 6.528]]}}, "run_times": ["melt and quenches on learned NEPs in LAMMPS, and an anneal on PET-MAD-S 1.6, 6 runs (100 atoms): 2,491 to 5,508 s each on 4 vCPUs (AMD EPYC, Intel Xeon).", "r²SCAN+rVV10 relaxation in VASP, 6 runs (100 atoms): 340 to 1,536 s each on 16 vCPUs (AMD EPYC, Intel Xeon).", "r²SCAN response to a field in VASP, with no result: 67 s on 16 vCPUs (Intel Xeon).", "r²SCAN+rVV10 elastic constants in VASP, 6 runs (100 atoms): 961 to 1,424 s each on 16 vCPUs (AMD EPYC, Intel Xeon).", "HSE06 levels in VASP, 4 runs (100 atoms): 119 to 876 s each on 16 vCPUs (AMD EPYC).", "r²SCAN optical spectrum in VASP, 4 runs (100 atoms): 536 to 922 s each on 16 vCPUs (AMD EPYC).", "r²SCAN response to a field in VASP, 3 runs (100 atoms): 2,057 to 2,696 s each on 16 vCPUs (AMD EPYC).", "r²SCAN response to a field in VASP (again, by damped steps, as the Born charges had missed their sum rule), 3 runs (100 atoms): 2,329 to 8,436 s each on 16 vCPUs (AMD EPYC, Intel Xeon).", "r²SCAN+rVV10 force constants in VASP, 3 runs (100 atoms): 801 to 1,163 s each on 16 vCPUs (AMD EPYC)."]}